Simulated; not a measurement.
{"material": "amorphous SiO₂/largely crystalline HfO₂ with an oxide layer of Pb", "family": "dipole layers between amorphous silica and largely crystalline hafnia", "design": {"dopant": "Pb", "codopant": null, "share": 50}, "added_cations_1e14_per_cm2": {"Pb": 7.26}, "method": "Learned potentials made this structure. NEP89 quenched the two films, and PET-MAD relaxed them, and then, with every mass set to 25 u, melted the middle of the stack at 5000 K, held it at 3200 K for 4.5 ps, cooled it to 1400 K in 9 ps and then to 100 K, and relaxed it. r²SCAN at 500 eV (PAW, Γ point, dipole correction) then relaxed it for up to 12 steps, towards 0.12 eV/Å. Atoms tagged 0 stayed where the potentials put them, and those tagged 2 moved as one body. The undoped stacks' and crystalline oxides' values were calculated beforehand in the DFT code, with the same PAW files. A threshold shift is the vacuum step of a blank, which is the same stack with a layer of HfO₂, less this stack's.", "check_against_measurements": "This method missed its check: for six elements, differences between mean shifts were 0.32 V off, where 0.25 was allowed and predicting no change gives 0.44. That supports a large change's direction, and not its size. The other quantities are unchecked. No measured shift was compared for Pb.", "limits": "There is no silicon channel, gate metal or fixed charge, and the layer was put at the interface by hand. The potentials have no explicit long-range electrostatics. PET-MAD's energies favour large dipoles more than r²SCAN's do, so it probably exaggerates differences between layers. The slab's free faces can set its gap. The melt's height is fixed by an assumed volume for each oxide, which the added thickness mostly repeats.", "note": "This is one small glass. Its step scatters from glass to glass by 0.6 to 1.2 V, depending on the layer, so only the mean of many is a prediction. A state's shares are as the DFT code divides it among the atoms, and another division would give other shares.", "zero_of_the_shifts": "The blank only adds HfO₂ to HfO₂, which should shift nothing, yet its vacuum step lies 0.26 ± 0.05 V from that of the stack with no layer, for an unknown cause. So the zero of these shifts is unsure by about that much, and those from the blank were mostly more negative than the measured ones.", "threshold_shift_of_all_cells_V": {"mean": -0.876, "standard_error": 0.071, "cells": 128, "mean_from_the_stack_with_no_layer": -0.611}, "r2SCAN": {"vacuum_step_hafnia_less_silica_eV": -0.717, "slab_gap_eV": 3.262, "highest_filled_state_shares": {"O": 0.85, "Si": 0.0, "Hf": 0.04, "Pb": 0.1}, "lowest_empty_state_shares": {"O": 0.35, "Si": 0.01, "Hf": 0.03, "Pb": 0.61}, "threshold_shift_V": -0.902, "largest_force_left_eV_per_angstrom": 0.546, "dopants": {"Pb": {"effective_coordination_number": 3.59, "oxygen_bond_angstrom": 2.329, "share_of_its_oxygens_on_Si": 0.23, "share_of_its_oxygens_on_Hf": 0.86}}, "Si_O_Si_bridges": 43, "oxygens_on_one_Si": 10, "O_O_bonds": 0}, "structure_from_the_learned_potentials": {"cell_angstrom": [10.5, 10.5, 30.0], "elements": "O O O O O O Si Si O Si Si O Si Si O O O Si O O O O O Si O Si O O O O O O Si O O Si Si Si O Si O O O O Si O O O Si O O Si Si Si O Si O O O Si O Si O O O Si O O O Si O O O Hf O Hf O O Hf O O O O O Hf Hf O O O O O O Hf O Hf O O O O Hf O O O O O O Hf Hf Hf Hf O O Hf O O O Hf Hf O O O Hf O O O Hf Hf Hf O Hf O O O Hf Hf O O Hf O O O O O Hf Pb Pb O O Pb Pb Pb O O O O O Pb Pb Pb O", "tags": "0100101101011100000011111000011001011101100101010000111000100011111111112112211222121222121121121111222111121211222221222121222221211211121121111111111111111111", "positions_angstrom": [[6.141, 8.973, 7.539], [8.302, 2.477, 13.291], [9.391, 1.949, 9.298], [10.166, 5.298, 6.492], [0.922, 7.754, 10.112], [6.963, 2.756, 8.651], [8.315, 3.208, 9.424], [10.286, 10.482, 12.462], [1.742, 6.793, 5.72], [4.354, 8.693, 10.715], [8.683, 5.002, 7.099], [9.151, 0.357, 11.365], [7.499, 3.663, 12.517], [4.867, 0.367, 17.551], [5.403, 3.307, 6.693], [3.148, 7.397, 7.897], [1.824, 9.548, 8.222], [3.17, 6.574, 6.493], [3.683, 3.306, 8.671], [4.172, 9.455, 9.288], [5.734, 9.227, 11.401], [5.984, 3.544, 13.048], [9.204, 7.015, 11.302], [3.411, 3.679, 10.231], [4.465, 7.081, 10.447], [0.199, 6.823, 6.243], [8.494, 9.266, 6.815], [4.538, 7.1, 5.764], [6.724, 8.22, 5.243], [2.98, 2.362, 11.083], [3.171, 5.143, 13.155], [7.877, 6.436, 6.877], [0.592, 8.653, 8.809], [2.266, 4.813, 10.573], [10.077, 9.801, 9.292], [9.047, 0.419, 9.741], [0.213, 7.526, 11.532], [6.296, 9.065, 12.918], [7.638, 0.006, 9.053], [7.814, 6.531, 11.964], [5.141, 8.801, 14.007], [3.407, 5.007, 6.744], [8.854, 4.558, 8.672], [0.998, 6.369, 12.372], [5.357, 8.448, 6.182], [8.058, 5.174, 12.858], [4.016, 9.436, 6.524], [3.122, 8.966, 11.706], [8.147, 7.855, 6.033], [7.968, 3.675, 6.413], [6.979, 1.038, 6.706], [7.304, 10.127, 7.526], [2.057, 2.226, 12.435], [5.356, 5.778, 10.147], [7.074, 10.456, 13.29], [4.506, 4.257, 7.66], [0.11, 7.644, 7.645], [5.345, 5.358, 8.573], [7.295, 7.758, 12.888], [3.329, 9.028, 7.972], [9.567, 7.525, 5.265], [6.842, 2.643, 7.041], [7.864, 3.429, 10.954], [9.579, 0.288, 13.897], [7.859, 4.448, 16.067], [8.089, 1.019, 13.974], [4.753, 4.411, 10.816], [3.698, 9.753, 17.402], [6.818, 6.105, 10.757], [1.895, 5.037, 12.153], [0.207, 8.914, 12.402], [1.123, 0.904, 12.372], [10.334, 3.482, 24.755], [3.374, 9.352, 19.432], [8.839, 5.045, 18.929], [10.332, 10.172, 23.229], [5.083, 9.054, 22.942], [6.799, 5.404, 21.009], [5.088, 5.527, 19.836], [5.082, 6.332, 22.743], [5.083, 3.802, 22.933], [6.831, 3.483, 24.752], [10.28, 2.359, 20.335], [8.582, 9.058, 22.937], [5.088, 1.97, 20.732], [6.833, 4.921, 23.223], [10.335, 6.288, 24.695], [10.33, 1.039, 24.706], [3.23, 2.5, 21.093], [1.582, 9.052, 22.938], [10.375, 4.967, 21.049], [3.355, 5.462, 20.993], [1.582, 7.58, 24.326], [3.198, 10.345, 21.131], [3.635, 3.755, 17.541], [8.584, 3.807, 22.94], [10.283, 7.473, 20.809], [2.114, 7.91, 19.566], [9.886, 2.841, 17.399], [4.303, 3.766, 14.035], [5.09, 1.081, 22.745], [8.583, 6.335, 22.74], [3.33, 8.728, 24.757], [6.951, 10.239, 21.117], [5.068, 8.152, 19.44], [2.005, 4.132, 16.37], [8.124, 6.009, 17.223], [1.583, 2.333, 24.331], [8.652, 6.225, 20.613], [5.082, 7.582, 24.329], [4.928, 3.566, 19.338], [4.704, 4.244, 15.842], [10.335, 4.919, 23.223], [3.333, 6.286, 24.698], [1.587, 6.33, 22.74], [10.331, 8.73, 24.754], [3.333, 10.167, 23.228], [6.763, 9.32, 19.398], [6.832, 6.289, 24.698], [6.833, 8.731, 24.755], [8.584, 1.087, 22.746], [1.668, 1.399, 20.653], [1.585, 3.8, 22.936], [6.273, 10.041, 17.345], [3.334, 3.48, 24.754], [3.334, 4.918, 23.224], [8.582, 7.585, 24.325], [5.084, 2.335, 24.328], [3.335, 1.038, 24.698], [8.585, 1.199, 20.67], [1.579, 1.08, 22.748], [8.006, 7.777, 19.416], [5.012, 0.522, 19.24], [6.833, 10.173, 23.23], [0.046, 3.874, 19.032], [10.343, 10.436, 21.096], [6.315, 5.894, 18.173], [8.583, 2.334, 24.332], [7.419, 7.678, 16.363], [8.333, 0.173, 18.93], [6.837, 1.04, 24.706], [3.764, 5.625, 18.175], [1.131, 5.526, 18.829], [1.526, 6.328, 20.638], [3.008, 9.015, 13.808], [10.379, 9.044, 19.298], [1.937, 2.817, 18.729], [1.748, 0.197, 19.009], [7.4, 2.678, 17.319], [5.173, 7.313, 16.777], [1.344, 1.421, 17.084], [4.459, 1.797, 16.971], [1.15, 3.606, 12.552], [7.047, 2.429, 20.672], [7.747, 1.202, 15.528], [3.08, 2.194, 13.697], [10.067, 4.099, 15.328], [1.742, 6.37, 16.862], [8.452, 9.646, 16.475], [10.043, 6.05, 16.468]]}, "structure_after_r2SCAN": {"cell_angstrom": [10.5, 10.5, 30.0], "elements": "O O O O O O Si Si O Si Si O Si Si O O O Si O O O O O Si O Si O O O O O O Si O O Si Si Si O Si O O O O Si O O O Si O O Si Si Si O Si O O O Si O Si O O O Si O O O Si O O O Hf O Hf O O Hf O O O O O Hf Hf O O O O O O Hf O Hf O O O O Hf O O O O O O Hf Hf Hf Hf O O Hf O O O Hf Hf O O O Hf O O O Hf Hf Hf O Hf O O O Hf Hf O O Hf O O O O O Hf Pb Pb O O Pb Pb Pb O O O O O Pb Pb Pb O", "tags": "0100101101011100000011111000011001011101100101010000111000100011111111112112211222121222121121121111222111121211222221222121222221211211121121111111111111111111", "positions_angstrom": [[6.141, 8.973, 7.539], [8.257, 2.472, 13.311], [9.391, 1.949, 9.298], [10.166, 5.298, 6.492], [0.918, 7.731, 10.105], [6.963, 2.756, 8.651], [8.301, 3.21, 9.45], [10.334, 10.422, 12.392], [1.742, 6.793, 5.72], [4.378, 8.682, 10.71], [8.683, 5.002, 7.099], [9.164, 0.322, 11.346], [7.347, 3.591, 12.545], [5.083, -0.299, 17.423], [5.403, 3.307, 6.693], [3.148, 7.397, 7.897], [1.824, 9.548, 8.222], [3.17, 6.574, 6.493], [3.683, 3.306, 8.671], [4.172, 9.455, 9.288], [5.79, 9.192, 11.339], [5.845, 3.383, 13.118], [9.31, 6.806, 11.383], [3.517, 3.649, 10.253], [4.48, 7.065, 10.446], [0.199, 6.823, 6.243], [8.494, 9.266, 6.815], [4.538, 7.1, 5.764], [6.724, 8.22, 5.243], [3.11, 2.298, 11.053], [3.252, 4.93, 13.291], [7.877, 6.436, 6.877], [0.592, 8.653, 8.809], [2.387, 4.771, 10.641], [10.077, 9.801, 9.292], [9.048, 0.419, 9.736], [0.286, 7.432, 11.558], [6.381, 9.056, 12.844], [7.638, 0.006, 9.053], [7.838, 6.466, 11.954], [5.257, 8.84, 13.96], [3.407, 5.007, 6.744], [8.854, 4.558, 8.672], [1.15, 6.309, 12.385], [5.357, 8.448, 6.182], [7.857, 5.118, 12.879], [4.016, 9.436, 6.524], [3.17, 8.985, 11.714], [8.147, 7.855, 6.033], [7.968, 3.675, 6.413], [6.979, 1.038, 6.706], [7.304, 10.127, 7.526], [2.131, 2.097, 12.343], [5.403, 5.783, 10.142], [7.192, 10.427, 13.167], [4.506, 4.257, 7.66], [0.11, 7.644, 7.645], [5.345, 5.358, 8.573], [7.382, 7.749, 12.839], [3.329, 9.028, 7.972], [9.567, 7.525, 5.265], [6.842, 2.643, 7.041], [7.798, 3.395, 10.973], [9.699, 0.345, 13.824], [8.153, 4.243, 15.989], [8.157, 0.97, 13.929], [4.867, 4.388, 10.805], [4.081, 8.935, 17.225], [6.878, 6.154, 10.684], [2.022, 4.944, 12.226], [0.203, 8.838, 12.404], [1.18, 0.802, 12.176], [10.672, 2.502, 24.554], [3.744, 8.468, 19.228], [9.226, 4.239, 18.73], [10.67, 9.192, 23.028], [5.421, 8.074, 22.741], [7.173, 4.442, 20.853], [5.457, 4.857, 19.813], [5.42, 5.352, 22.542], [5.421, 2.822, 22.732], [7.169, 2.503, 24.551], [10.584, 1.381, 20.062], [8.92, 8.077, 22.736], [5.385, 1.194, 20.576], [7.17, 3.941, 23.022], [10.673, 5.308, 24.494], [10.668, 0.059, 24.505], [3.482, 1.574, 20.901], [1.92, 8.072, 22.737], [10.746, 4.013, 20.855], [3.691, 4.538, 20.849], [1.92, 6.6, 24.125], [3.449, 9.353, 20.951], [3.855, 3.059, 17.58], [8.921, 2.827, 22.739], [10.676, 6.536, 20.626], [2.494, 6.991, 19.356], [10.341, 2.193, 17.074], [4.206, 3.466, 14.31], [5.428, 0.101, 22.544], [8.92, 5.354, 22.539], [3.668, 7.748, 24.556], [7.365, 9.198, 20.813], [5.44, 7.255, 19.327], [2.694, 3.604, 15.942], [8.587, 5.658, 17.333], [1.92, 1.353, 24.13], [9.045, 5.283, 20.495], [5.42, 6.601, 24.128], [5.23, 2.838, 19.263], [5.281, 3.55, 16.036], [10.673, 3.939, 23.022], [3.671, 5.306, 24.497], [1.925, 5.349, 22.539], [10.669, 7.749, 24.552], [3.67, 9.186, 23.027], [7.167, 8.337, 18.985], [7.17, 5.309, 24.496], [7.171, 7.75, 24.554], [8.922, 0.107, 22.544], [1.953, 0.424, 20.482], [1.922, 2.82, 22.735], [6.582, 9.678, 17.228], [3.672, 2.5, 24.552], [3.672, 3.938, 23.022], [8.92, 6.604, 24.124], [5.422, 1.355, 24.126], [3.673, 0.058, 24.497], [8.872, 0.199, 20.449], [1.917, 0.1, 22.547], [8.405, 6.79, 19.328], [5.142, -0.21, 19.11], [7.171, 9.192, 23.029], [0.344, 2.97, 18.82], [10.691, 9.483, 20.895], [6.7, 5.023, 18.093], [8.921, 1.354, 24.131], [7.637, 7.388, 16.903], [8.773, -0.775, 18.656], [7.175, 0.06, 24.504], [4.117, 4.97, 18.14], [1.551, 4.558, 18.584], [1.881, 5.393, 20.424], [3.18, 9.276, 13.804], [10.754, 8.129, 19.076], [2.244, 1.998, 18.473], [2.081, -0.695, 18.786], [7.248, 2.579, 17.2], [5.458, 6.034, 16.527], [1.713, 0.564, 16.865], [4.441, 1.074, 16.857], [1.251, 3.488, 12.525], [7.388, 1.477, 20.469], [7.827, 1.019, 15.487], [3.11, 1.894, 13.632], [10.17, 3.581, 15.221], [2.069, 5.789, 16.753], [8.605, 9.43, 16.317], [10.389, 5.649, 16.398]]}, "run_times": ["melt and quench of 2 cells with the learned potential PET-MAD, 64 runs (160 atoms): 1,930 to 5,071 s each on 4 vCPUs (AMD EPYC, Intel Xeon).", "r²SCAN relaxation, 128 runs (160 atoms): 90 to 915 s each on 16 vCPUs (AMD EPYC, Intel Xeon).", "HSE06 single point, 4 runs (160 atoms): 415 to 471 s each on 16 vCPUs (AMD EPYC)."]}